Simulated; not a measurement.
{"formula": "Th(C2O4)2·4H2O", "space_group": "C2/c", "property": "relaxed structure and formation energy", "method": {"name": "r²SCAN+rVV10", "program": "our DFT code", "known_error": "On molecular and organic crystals with hydrogen in our tests, none with a Hubbard U, it put 14 formation energies 0.1 eV per atom below their measured enthalpies, and made volumes 5% too small, on average. Its competing phases and elements may have used one too. Put on one zero, their energies agreed within 0.13 meV per atom in nine of ten, but about one magnetic run in fifty ended in another state."}, "notes": ["The values with spin–orbit coupling rest on a further run, with no atom moved. All the others leave it out. In our tests on ThN and ThTe, the coupling raised the formation energy by 0.01 eV per atom in our DFT code, but by 0.06 and 0.03 in VASP.", "The hull is built from a list of measured and predicted phases of these elements, in the same method. Most of those were relaxed by a learned potential and then loosely by DFT, which in a few left the potential's cell as it was.", "In our tests the cohesive energies of Th to Cm missed by up to 1 eV per atom.", "The formation energy leaves out zero-point energy, which matters with so much hydrogen.", "A label such as H1 counts that element's sites, in the structure's order.", "The formation energy is relative to fcc Th, H₂ molecules, graphite and O₂ molecules.", "Our list of phases has no other structure of this formula, so none was compared.", "Thorium has no stable isotope, so this crystal is radioactive.", "The gap in r²SCAN+rVV10 is typically 20 to 30% too narrow, by our tests."], "structure": {"cell": {"a": 13.602, "b": 7.716, "c": 10.789, "beta": 117.43}, "sites": [["Th", "4e", 0, 0.2486, 0.25], ["H", "8f", 0.0918, 0.5133, 0.1133], ["H", "8f", 0.1262, 0.4021, 0.7592], ["H", "8f", 0.165, 0.156, 0.8729], ["H", "8f", 0.2261, 0.2671, 0.1267], ["C", "8f", 0.0374, 0.0649, 0.9881], ["C", "8f", 0.232, 0.3077, 0.5442], ["O", "8f", 0.0647, 0.1988, 0.061], ["O", "8f", 0.0656, 0.0229, 0.8964], ["O", "8f", 0.0826, 0.499, 0.197], ["O", "8f", 0.1339, 0.3638, 0.4844], ["O", "8f", 0.1941, 0.2411, 0.8318], ["O", "8f", 0.198, 0.1633, 0.3332]], "relaxed_in": "r²SCAN+rVV10", "before_relaxation": {"source": "a calculated one from the Materials Project", "space_group": "C2/c", "cell": {"a": 13.984, "b": 8.099, "c": 10.885, "beta": 117.9}, "sites": [["Th", "4e", 0, 0.2305, 0.25], ["H", "8f", 0.0882, 0.4887, 0.1185], ["H", "8f", 0.1164, 0.4241, 0.7617], ["H", "8f", 0.1642, 0.1774, 0.8754], ["H", "8f", 0.2434, 0.2492, 0.1566], ["C", "8f", 0.0359, 0.0642, 0.989], ["C", "8f", 0.2321, 0.3063, 0.5429], ["O", "8f", 0.0615, 0.1918, 0.0639], ["O", "8f", 0.0643, 0.0291, 0.8971], ["O", "8f", 0.0795, 0.4758, 0.202], ["O", "8f", 0.1332, 0.3488, 0.4853], ["O", "8f", 0.1841, 0.2684, 0.8322], ["O", "8f", 0.1965, 0.1533, 0.3371]]}}, "values": {"formation_energy_eV_per_atom": -1.498, "energy_above_hull_meV_per_atom": 52, "cohesive_energy_eV_per_atom": 5.1, "band_gap_eV": 3.71, "gap_is_direct": true, "least_direct_gap_eV": 3.71, "density_g_per_cm3": 3.17, "volume_Å3_per_atom": 10.05, "magnetic_order": "none", "formation_energy_with_spin_orbit_eV_per_atom": -1.498, "band_gap_with_spin_orbit_eV": 3.71, "least_direct_gap_with_spin_orbit_eV": 3.71, "dimensions_of_bonding": 3, "is_polar": false, "nearest_neighbours_Å": {"H–O": 0.97, "C–O": 1.24, "Th–O": 2.43}, "neighbours": {"Th": "10 O at 2.43 to 2.59 Å", "H1 and H3": "1 O at 0.97 Å, facing 1 O at 1.81 to 1.97 Å (O–H···O 156 to 159°)", "H2": "1 O at 1.01 Å, facing 1 O at 1.53 Å (O–H···O 170°)", "H4": "1 O at 0.97 Å, facing 1 O at 2.04 Å (O–H···O 160°)", "C1 and C2": "2 O at 1.24 to 1.26 Å (126 to 127° apart) and 1 C at 1.53 to 1.54 Å", "O1, O2, O4 and O6": "1 C at 1.24 to 1.26 Å and 1 Th at 2.50 to 2.59 Å", "O3": "2 H at 0.97 and 1.01 Å (104° apart) and 1 Th at 2.43 Å", "O5": "2 H at 0.97 Å (111° apart)"}, "lowest_mixture_of_other_formulas": [{"formula": "H2O", "space_group": "R-3", "share_of_atoms": 0.48, "formation_energy_eV_per_atom": -1.067, "structure_is_from": "the Materials Project"}, {"formula": "Th(CO3)2", "space_group": "C2/c", "share_of_atoms": 0.36, "formation_energy_eV_per_atom": -2.423, "structure_is_by_analogy": true}, {"formula": "CO2", "space_group": "Pa-3", "share_of_atoms": 0.12, "formation_energy_eV_per_atom": -1.384, "structure_is_from": "the Materials Project"}, {"formula": "C", "share_of_atoms": 0.04}], "energy_above_that_mixture_meV_per_atom": 52}, "notes_on_the_results": {"notes": ["DFT reaches this structure both by itself and after a learned potential has taken the relaxation's first steps. No distortion of lower symmetry was looked for, except any that an order of spins or orbitals brings, so the crystal may be unstable against one.", "The relaxed crystal is itself among the listed phases, one from the Materials Project, and the Materials Project or the COD lists a sample in its space group.", "No moments survive from a start with parallel spins.", "The band gap is direct, at Γ. The valence bands are as high at a point near k = (0, 0.67, 0), to within 0.01 eV. Here k is in the reciprocal axes of the conventional cell."]}, "run_times": {"relaxation_and_ground_state": ["The learned potential PET-MAD, first guess at the structure, which DFT may not use (50 atoms): 24 s on 4 vCPUs (AMD EPYC).", "Our DFT code, r²SCAN+rVV10 single point, 2 runs (50 atoms, 18 k-points, spin-polarised): 11 to 12 s each on 16 vCPUs (AMD EPYC).", "Our DFT code, r²SCAN+rVV10 single point (50 atoms, 12 k-points): 22 s on 4 vCPUs (AMD EPYC).", "Our DFT code, r²SCAN+rVV10 relaxation, 4 runs (50 atoms): from 14 s (18 k-points, 10 steps) to 22 s (100 k-points, 2 steps) on 16 vCPUs (AMD EPYC), summing to 71 s.", "Our DFT code, r²SCAN+rVV10 single point with band energies, 2 runs (50 atoms, 18 k-points): 13 s (bands at 23 k-points) and 18 s (bands at 61 k-points) on 16 vCPUs (AMD EPYC).", "Our DFT code, r²SCAN+rVV10+SOC single point with band energies (50 atoms, 12 k-points, bands at 11 k-points): 24 s on 16 vCPUs (AMD EPYC).", "Together these used 43 vCPU-minutes."]}}